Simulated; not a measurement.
{"material": "amorphous Zr₅₈La₂₅Hf₁₇ oxide", "family": "amorphous high-κ oxides", "design": {"base": "Zr", "second": "Hf", "second_percent": 17, "third": "La", "third_percent": 25, "fourth": null, "fourth_percent": 0, "nitrogen": 0}, "nominal_atomic_percent": {"Hf": 5.91, "La": 8.7, "O": 65.22, "Zr": 20.17}, "method": "One cell of this glass, which learned potentials quenched from the melt and DFT then relaxed. One cell's values scatter about the glass's. Springs kept the hot anions from pairing. So fast a quench leaves more disorder than a real glass has, and the composition may really crystallise or unmix. VASP then calculated the cells in r²SCAN+rVV10 at one k-point, without spin. A cell counts as relaxed if no force is over 0.15 eV/Å. A learned potential proposes how the ions follow a strain or a field, and directions in which it slides are pinned. That can leave one cell's modulus a fifth too high. The moduli are Voigt's averages, an upper bound. Neighbours are counted within 1.32 times the cation's usual distance to its three nearest anions, and their means are over the cations. The mean bond length averages each kind of bond's median. The formation energy is from the elements' crystals and molecules, whose runs had their own cutoff and k-meshes, with no correction. The electrons' responses are plain r²SCAN's. The spectrum is of independent electrons on a finer mesh, with the empty bands raised by HSE06's shift. Tauc's line is fitted where α is 30,000 to 200,000 per cm, and no gap is given where it ends well below the cells' lowest transitions. The index is at 633 nm, from ε∞ in a finite field, with that spectrum's dispersion.", "check_against_measurements": {"summary": "Against measurements on dense films and bulk glasses of oxides and oxynitrides, this method's mean error, and its root-mean-square error in a change, were: density 1% low and 5% (45 cases); Young's modulus 18% low and 21% (29 cases); index 1% high and 3% (34 cases); dielectric constant κ 3% low and 37% (76 cases); Tauc gap 13% low and 23% (31 cases, and 1 with no value). Over amorphous materials of all sorts, they were 1% high and 2% for 50 bond lengths, and 1% high and 13% for 53 coordination numbers. No formation energy or thermal conductivity was compared.", "properties": {"density": {"bar": "met", "least_change_taken_as_resolved": "12%"}, "Young's modulus": {"bar": "missed, with an error in a change of 21% (23% among films), against a bar of 11% and 64% for predicting no change", "least_change_taken_as_resolved": "26%"}, "refractive index": {"bar": "missed, with an error in a change of 4.1% among films, against a bar of 3.5% and 19% for predicting no change", "least_change_taken_as_resolved": "7%"}, "dielectric constant κ": {"bar": "missed, with an error in a change of 37% (45% among films), against a bar of 15% and 90% for predicting no change", "least_change_taken_as_resolved": "57%"}, "Tauc gap": {"bar": "missed, with an error in a change of 23%, against a bar of 9% and 39% for predicting no change", "least_change_taken_as_resolved": "26%"}, "mean bond length": {"bar": "missed, with an error in a change of 2.7% among films, against a bar of 2% and 22% for predicting no change", "least_change_taken_as_resolved": "4%"}, "mean coordination number": {"bar": "missed, with an error in a change of 13% (15% among films), against a bar of 10% and 69% for predicting no change", "least_change_taken_as_resolved": "17%"}}}, "known_limit": "In the comparison with measurements, five of nine films with much La or Zr had a calculated κ of 1.6 to 1.8 times the measured one, though two of LaLuO₃ had a third too little. So a rise in κ that comes from adding either may not be real.", "atoms_in_the_cell": {"Hf": 6, "La": 8, "O": 64, "Zr": 20}, "density_g_per_cm3": 6.271, "youngs_modulus_gpa": 118.214, "mean_coordination": 6.441, "mean_bond_length_angstrom": 2.213, "formation_energy_ev_per_atom": -3.72, "bulk_modulus_gpa": 113.873, "shear_modulus_gpa": 44.542, "failures": [], "structure_from_the_learned_potential": {"cubic_cell_side_angstrom": 11.031, "positions_angstrom": {"Hf": [[0.56, 5.53, 7.094], [6.825, 3.612, 4.267], [2.321, 7.997, 1.127], [1.773, 3.067, 4.188], [3.446, 0.281, 6.617], [9.986, 8.896, 6.436]], "La": [[0.822, 10.697, 3.338], [7.205, 10.189, 4.643], [0.007, 10.24, 9.779], [4.609, 0.958, 1.955], [7.269, 3.422, 0.691], [4.068, 5.435, 5.899], [0.908, 2.441, 0.79], [4.385, 5.219, 2.214]], "O": [[2.805, 3.126, 10.468], [3.867, 4.986, 8.789], [3.407, 4.206, 4.039], [4.381, 1.889, 7.841], [8.916, 0.468, 10.236], [9.15, 10.725, 6.052], [9.808, 5.028, 7.944], [7.839, 5.201, 5.58], [0.155, 0.31, 0.978], [7.549, 7.917, 2.562], [0.81, 6.44, 9.078], [3.021, 10.465, 4.795], [2.27, 6.696, 6.933], [7.568, 4.88, 2.777], [9.2, 8.907, 8.323], [5.435, 1.824, 10.776], [9.246, 5.462, 0.951], [0.38, 4.437, 10.729], [1.842, 8.758, 10.381], [10.587, 6.939, 6.086], [7.883, 6.153, 9.305], [1.559, 4.016, 8.056], [2.147, 0.362, 8.178], [5.666, 5.797, 4.167], [7.738, 9.474, 0.277], [2.413, 1.785, 2.678], [7.109, 1.593, 5.005], [8.814, 3.612, 9.852], [5.519, 10.961, 6.471], [5.331, 8.379, 5.326], [0.246, 8.878, 4.695], [0.103, 1.668, 9.497], [4.245, 7.629, 8.907], [0.651, 7.44, 2.112], [10.45, 1.893, 7.062], [0.645, 9.158, 7.685], [9.848, 9.507, 2.021], [9.494, 2.577, 1.528], [5.712, 2.983, 2.676], [8.178, 2.867, 7.034], [8.911, 3.306, 4.213], [6.131, 6.613, 7.473], [6.257, 4.029, 8.625], [9.754, 7.635, 10.694], [3.495, 9.348, 7.245], [2.358, 1.979, 5.964], [2.801, 6.103, 0.48], [8.227, 8.198, 5.431], [4.317, 7.693, 1.995], [9.719, 6.391, 3.483], [6.22, 7.366, 10.853], [6.535, 9.486, 8.833], [7.129, 1.271, 8.676], [5.352, 4.636, 0.01], [7.186, 0.928, 1.228], [0.182, 1.709, 4.389], [9.033, 0.433, 3.501], [5.147, 10.244, 0.324], [5.631, 3.591, 5.933], [2.691, 7.172, 4.115], [0.682, 4.042, 2.697], [5.452, 9.975, 3.016], [1.006, 4.86, 5.241], [2.637, 9.623, 2.273]], "Zr": [[2.136, 5.038, 9.934], [6.274, 1.891, 6.91], [6.72, 0.119, 10.326], [7.555, 6.655, 4.237], [7.789, 4.887, 7.531], [5.527, 6.04, 9.46], [2.23, 8.135, 8.345], [3.87, 8.853, 3.931], [9.404, 1.625, 5.249], [9.722, 4.331, 2.665], [7.966, 8.202, 9.691], [9.917, 5.56, 10.034], [1.241, 2.069, 7.785], [4.588, 3.065, 9.474], [9.123, 0.391, 1.507], [5.992, 8.716, 1.316], [9.147, 2.01, 8.796], [5.366, 8.619, 7.413], [9.549, 7.629, 1.727], [0.657, 6.946, 4.283]]}}, "structure_relaxed_by_dft": {"cubic_cell_side_angstrom": 11.003, "positions_angstrom": {"Hf": [[0.486, 5.521, 7.063], [6.796, 3.648, 4.231], [2.342, 7.959, 1.117], [1.721, 3.069, 4.174], [3.477, 0.28, 6.552], [9.954, 8.934, 6.476]], "La": [[0.811, 10.668, 3.322], [7.28, 10.261, 4.532], [0.003, 10.133, 9.806], [4.54, 0.91, 1.949], [7.229, 3.386, 0.698], [3.98, 5.302, 5.988], [0.876, 2.435, 0.786], [4.34, 5.135, 2.228]], "O": [[2.72, 3.045, 10.275], [3.873, 4.977, 8.735], [3.384, 4.159, 4.094], [4.409, 1.885, 7.772], [8.874, 0.47, 10.261], [9.15, 10.779, 6.082], [9.732, 4.997, 7.907], [7.879, 5.279, 5.485], [0.16, 0.271, 1.008], [7.485, 7.88, 2.687], [0.764, 6.411, 9.036], [3.044, 10.52, 4.703], [2.227, 6.682, 6.922], [7.495, 4.764, 2.645], [9.234, 8.993, 8.393], [5.381, 1.763, 10.741], [9.231, 5.483, 0.946], [0.371, 4.41, 10.657], [1.904, 8.703, 10.325], [10.515, 6.978, 6.101], [7.84, 6.167, 9.213], [1.583, 4.041, 7.953], [2.245, 0.276, 8.134], [5.594, 5.631, 4.192], [7.698, 9.421, 0.308], [2.387, 1.823, 2.646], [7.076, 1.622, 4.978], [8.827, 3.576, 9.855], [5.554, 10.871, 6.411], [5.489, 8.185, 5.131], [0.193, 8.913, 4.72], [0.138, 1.569, 9.499], [4.319, 7.637, 8.793], [0.648, 7.521, 2.105], [10.529, 1.966, 7.086], [0.672, 9.158, 7.661], [9.716, 9.501, 2.101], [9.463, 2.567, 1.53], [5.615, 2.935, 2.7], [8.212, 2.837, 7.007], [8.882, 3.337, 4.225], [6.104, 6.523, 7.336], [6.278, 4.01, 8.664], [9.734, 7.637, 10.689], [3.562, 9.228, 6.982], [2.374, 1.984, 5.978], [2.761, 6.056, 0.476], [8.088, 8.305, 5.67], [4.31, 7.633, 2.018], [9.744, 6.386, 3.47], [6.22, 7.312, 10.845], [6.539, 9.433, 8.786], [7.135, 1.253, 8.657], [5.267, 4.594, 11.001], [7.127, 0.882, 1.26], [0.213, 1.691, 4.428], [9.049, 0.524, 3.523], [5.113, 10.151, 0.297], [5.776, 3.664, 6.045], [2.657, 7.204, 4.114], [0.652, 4.023, 2.668], [5.444, 9.959, 3.004], [0.96, 4.889, 5.197], [2.681, 9.61, 2.25]], "Zr": [[2.107, 5.035, 9.851], [6.308, 1.853, 6.892], [6.689, 0.096, 10.309], [7.218, 6.854, 4.475], [7.717, 4.863, 7.431], [5.541, 6.021, 9.424], [2.299, 8.17, 8.255], [3.853, 8.845, 3.923], [9.416, 1.689, 5.302], [9.656, 4.38, 2.681], [7.966, 8.191, 9.688], [9.876, 5.545, 9.995], [1.343, 2.051, 7.861], [4.586, 3.045, 9.443], [9.094, 0.43, 1.516], [5.975, 8.667, 1.336], [9.166, 1.99, 8.792], [5.461, 8.583, 7.282], [9.493, 7.607, 1.773], [0.619, 6.969, 4.295]]}}, "run_times": ["melt and quench on the learned potential PET-MAD-S 1.6 (with VASP's single points, to correct its pressure), 6 runs (98 to 103 atoms): 5,036 to 7,458 s each on 4 vCPUs (AMD EPYC, Intel Xeon).", "r²SCAN+rVV10 relaxation in VASP, 6 runs (98 to 103 atoms): 370 to 1,302 s each on 16 vCPUs (AMD EPYC, Intel Xeon).", "r²SCAN response to a field in VASP, 4 runs (98 to 103 atoms): 2,287 to 4,194 s each on 16 vCPUs (AMD EPYC, Intel Xeon).", "r²SCAN+rVV10 force constants in VASP, 4 runs (98 to 103 atoms): 674 to 1,115 s each on 16 vCPUs (AMD EPYC, Intel Xeon).", "r²SCAN+rVV10 elastic constants in VASP, 6 runs (98 to 103 atoms): 945 to 2,199 s each on 16 vCPUs (AMD EPYC, Intel Xeon).", "HSE06 levels in VASP, 4 runs (98 to 103 atoms): 312 to 545 s each on 16 vCPUs (AMD EPYC).", "r²SCAN optical spectrum in VASP, 4 runs (98 to 103 atoms): 688 to 1,455 s each on 16 vCPUs (AMD EPYC, Intel Xeon)."]}